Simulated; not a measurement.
{"formula": "BaSnO3", "space_group": "Pm-3m", "property": "point defect", "of": {"defect": "Sb on Sn's site"}, "method": {"name": "HSE06 supercell at one k-point, with the atoms relaxed from where r²SCAN left them after a search in PBEsol, and corrected for its size, with r²SCAN's changes of energy in a larger supercell of 130 atoms", "program": "VASP 6.6.1, with our DFT code for the band gap and the permittivities, and pydefect 0.10.1 for the correction", "known_error": "Twenty donors' levels were 0.13 eV from measured ones on average, but the eight deeper than 0.1 eV were 0.3 off and the worst 1.2; those tests had no larger supercell and no relaxation in the hybrid."}, "notes": ["Charges from +1 to −1 were calculated, in a supercell of 60 atoms whose images lie 10.1 Å apart. There, at one mean-value k-point, away from Γ, VASP relaxed seven defect structures with PBEsol, and then, with r²SCAN, the best at each charge that the defect held. A relaxation stops, often at its first step in the second functional, once it is predicted to gain under 4 meV more in the first or 8 meV in the second, and that gain is counted. One that runs out of steps may have up to 50 meV left. The size correction (after Kumagai and Oba) uses a static permittivity of 18.3.", "Only the nearest neighbours are listed, so longer bonds may be left out.", "The remaining notes are on the crystal's structure and ground state.", "The gap of an oxide of Zn, Cd, In or tetravalent Sn in r²SCAN is often half the real one."], "caution": "Some of these results are doubtful; see the notes after them.", "values": {"host_band_gap_eV": 2.51, "stable_charges": [1, 0], "further_charges_may_be_stable": true, "transition_levels": [{"charges": "+1/0", "above_valence_band_eV": 2.51, "below_conduction_band_eV": 0.0, "kind": "shallow donor"}]}, "structure": {"cell": {"a": 4.131}, "sites": [["Ba", "1a", 0, 0, 0], ["Sn", "1b", 0.5, 0.5, 0.5], ["O", "3c", 0, 0.5, 0.5]], "relaxed_in": "r²SCAN", "starting_structure": "a measured one from the Crystallography Open Database"}, "ground_state": {"method": "r²SCAN", "program": "our DFT code", "energy_above_hull_meV_per_atom": 0, "magnetic_order": "none"}, "notes_on_the_results": {"notes": ["VASP then relaxed the perfect cell and three of the defect's structures in HSE06, on the same lattice. The perfect cell's atoms hardly moved. The valence-band top is the perfect cell's highest level, moved by r²SCAN's step from its k-point to the true top, and the gap of 2.5 eV is HSE06's by our DFT code. These values leave out spin–orbit coupling, which hardly changes the ground state's gap.", "With r²SCAN, VASP also relaxed the states that are stable or nearly so in a larger supercell, of 130 atoms whose images lie 13.1 Å apart, and corrected them likewise. That changed their energies by −0.02 eV at +1. HSE06 wasn't run in that cell, and its energies at those charges are given the same changes.", "As the Fermi level rises through the gap, the defect's charge goes from +1 to 0. (+1/0) is shallow: no deeper state of its electron was found, and a hydrogen-like model with a calculated band mass of 0.2 free-electron masses binds it by under 0.01 eV. No negative state was found to be stable in the gap.", "Counting from the valence-band top, the study from r²SCAN's energies, in the same gap, has (+1/0) shallow, under 0.01 eV from the conduction-band bottom by a hydrogen-like model.", "At a charge of +1, it has 6 O at 1.99 Å, where Sn had 6 O at 2.07 Å.", "The defect's own relaxation in HSE06 gained 0.01 eV at +1, 0.01 eV at 0 and 0.04 eV at −1.", "At a charge of −1 the extra electrons spread widely from each of the search's usual starting structures that settled in PBEsol, whose conduction band lies too low. So three distorted starting structures were relaxed again at a k-point where that band lies 1.35 eV higher. The lowest structure that kept those electrons localised wasn't the best at that charge back at the usual k-point. A DX centre isn't ruled out.", "A shallow level's depth isn't the hybrid's own, since the model takes its mass and permittivity from the study in r²SCAN. HSE06 often makes so wide a gap too narrow, by a few tenths of an eV or, in the widest, by over 2 eV, so levels may lie further from one edge or both than is given, and one just inside the true gap may be missed."]}, "run_times": {"this_property": ["Our DFT code, r²SCAN single point (5 atoms, 128 k-points): 4 s on 4 vCPUs (AMD EPYC).", "Our DFT code, HSE06 single point (5 atoms, 128 k-points): 8 s on 16 vCPUs (AMD EPYC).", "Our DFT code, r²SCAN single point with band energies (5 atoms, 256 k-points, bands at 4 k-points): 4 s on 4 vCPUs (AMD EPYC).", "Our DFT code, r²SCAN DFPT Γ-point phonons, permittivity and Born charges with their ground state (5 atoms, 256 k-points, further k-points of its own for the field's response): 19 s on 4 vCPUs (AMD EPYC).", "pydefect, finite-size charge corrections, 11 runs: 2 to 3 s each on 4 vCPUs, summing to 28 s.", "Its runs, timed or not, include those on the perfect crystal, and the semilocal search for the defect's structures."]}}